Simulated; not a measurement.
{"formula": "CsKBiF6", "space_group": "P-31c", "property": "orbital make-up of the electronic states", "method": {"name": "r²SCAN, with Löwdin's projections of the states", "program": "our DFT code", "known_error": "In our tests on 61 crystals, our DFT code and VASP agreed within 0.05 eV on a centre and 1 point on a share nine times in ten, but another choice of orbitals often changes a share by 10 to 60% of itself, and typically moves a centre by 0.1 eV, or by 0.3 for an early metal's d and 0.7 for a metal's p."}, "notes": ["Our DFT code projects the states on free atoms' orbitals, made orthogonal by Löwdin's method, and our own script averages over energy, so counts and shares are approximate.", "A shell's centre is the mean energy of the middle 80% of its filled states, over all its element's atoms, and its marks are the means around their 10% and 90% points. Its count includes its share of the bonds, so a formally empty shell has one too.", "What a shell has below the lowest energy that is counted, as in the 2s bands of N, O and F, is left out, so its count can be short.", "Energies are from the valence-band top, and states are counted down to −12 eV, or −17 for Cs 5p, K 3p and Bi 6s. A shell may have gaps between its marks, so its centre is a mean and needn't be a level. Weight in a distant band can pull a mark far out, and the centre too.", "The shares of the highest filled and the lowest empty state are means over any states that are degenerate with them. Those within 0.3 eV can differ, since a flatter band nearby can outweigh that state.", "The rest of the states lies in shells that aren't named, such as most elements' outer s, or in no orbital, as between the atoms. Most metals' empty p shells aren't projected on, so their neighbours' counts and shares take in part of that weight.", "The empty d shell of Cs isn't projected on, so the other atoms' shares take in part of that weight.", "These states are calculated without spin–orbit coupling, which would split Bi 6p and Cs 5p.", "The remaining notes are on the crystal's structure and ground state.", "r²SCAN can choose the wrong magnetic order, or give one to a crystal that really has none."], "caution": "The crystal's structure or ground state is in some doubt; see the notes after the results.", "structure": {"cell": {"a": 6.599, "c": 11.608}, "sites": [["Cs", "2b", 0, 0, 0], ["K", "2c", "1/3", "2/3", 0.25], ["Bi", "2d", "2/3", "1/3", 0.25], ["F", "12i", 0.0575, 0.4032, 0.6479]], "relaxed_in": "r²SCAN", "starting_structure": "a calculated one from the Alexandria database"}, "values": {"filled_shells": {"Cs 5p": {"electrons_per_atom": 6.0, "centre_eV": -6.24, "lower_mark_eV": -6.3, "upper_mark_eV": -5.2}, "K 3p": {"electrons_per_atom": 6.0, "centre_eV": -11.41, "lower_mark_eV": -11.4, "upper_mark_eV": -11.4}, "Bi 6s": {"electrons_per_atom": 1.5, "centre_eV": -8.1, "lower_mark_eV": -9.7, "upper_mark_eV": 0.0}, "Bi 6p": {"electrons_per_atom": 0.9, "centre_eV": -4.72, "lower_mark_eV": -5.1, "upper_mark_eV": -4.3}, "F 2p": {"electrons_per_atom": 5.6, "centre_eV": -3.18, "lower_mark_eV": -4.9, "upper_mark_eV": -2.6}}, "shares_within_0.3_eV_of_the_valence_band_top_percent": {"F 2p": 63, "Bi 6s": 32, "the rest": 5}, "shares_within_0.3_eV_of_the_conduction_band_bottom_percent": {"F 2p": 63, "Bi 6s": 32, "the rest": 5}, "shares_of_the_highest_filled_state_percent": {"F 2p": 64, "Bi 6s": 33, "the rest": 3}, "shares_of_the_lowest_empty_state_percent": {"F 2p": 62, "Bi 6s": 29, "the rest": 9}}, "ground_state": {"method": "r²SCAN", "program": "our DFT code", "energy_above_hull_meV_per_atom": 76, "magnetic_order": "antiferromagnetic"}, "notes_on_the_results": {"notes": ["The highest energy at which Cs 5p holds most of the states is −6.08 eV, and the next band begins 1.05 eV above that. The highest energy at which K 3p holds most of the states is −11.38 eV, and the next band begins 1.65 eV above that.", "The remaining notes are on the crystal's structure and ground state.", "Each spin is spread over several atoms or lies between them. The spin density's absolute value adds up to 1.11 μB per formula unit, and the moments within atomic spheres, without their signs, to 0.87. The state that counts as parallel spins has a net moment of 1.00 μB per formula unit.", "The ground state's band edges weren't searched for again with spin–orbit coupling, so its gap with that may be too wide.", "Where a spin is spread over several atoms, as here, the gap in r²SCAN was typically about half of HSE06's in our tests.", "By the formula's charges, its Bi has a partly filled s shell, so in the real crystal those ions may split into two valences, and have no moments. In our tests the lowest forms of BaBiO₃, SrBiO₃ and BiO₂ had two Bi sites and no moments."]}, "run_times": {"this_property": ["Our DFT code, r²SCAN single point with density of states (36 atoms, 45 k-points, 225-point k-mesh for the density of states, spin-polarised): 3.3 min on 16 vCPUs (Intel Xeon)."]}}